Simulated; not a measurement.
{"formula": "CsTi3Bi5", "space_group": "P6/mmm", "property": "relaxed structure and ground state", "method": {"name": "vdW-DF-cx", "program": "VASP 6.6.1", "in_general": "The crystal is relaxed with density functional theory in VASP, a plane-wave PAW code, using vdW-DF-cx, a nonlocal van der Waals functional, with spin. DFT starts from a learned potential's guess (PET-MAD or PET-OMat) where that lies near the starting structure, and from the starting structure too where the guess goes far. A few collinear magnetic orders are tried wherever a moment survives, and the relaxation keeps the starting symmetry unless such an order lowers it. All this is at 0 K, for perfectly ordered crystals, without zero-point energy, spin–orbit coupling or a Hubbard U. VASP gives the energies, forces and stresses, and our own optimiser moves the atoms and the cell, with the stress corrected for the finite cutoff."}, "values": {"volume_Å3_per_atom": 29.53, "density_g_per_cm3": 8.26, "formation_energy_eV_per_atom": -0.348, "band_gap_eV": 0.0, "magnetic_order": "none"}, "structure": {"cell": {"a": 5.757, "c": 9.259}, "sites": [["Cs", "1a", 0, 0, 0], ["Ti", "3g", 0.5, 0, 0.5], ["Bi", "1b", 0, 0, 0.5], ["Bi", "4h", "1/3", "2/3", 0.2379]], "relaxed_in": "vdW-DF-cx", "starting_structure": "a calculated one from the Open Quantum Materials Database", "before_relaxation": {"space_group": "P6/mmm", "cell": {"a": 5.799, "c": 9.372}, "sites": [["Cs", "1a", 0, 0, 0], ["Ti", "3g", 0.5, 0, 0.5], ["Bi", "1b", 0, 0, 0.5], ["Bi", "4h", "1/3", "2/3", 0.2387]]}}, "notes_on_the_results": {"notes": ["Relaxed CsTi₃Bi₅: space group P6/mmm, 9 atoms in the primitive cell, 29.53 Å³ per atom, 8.26 g/cm³", "Neighbours: Cs has 14 Bi (12 at 3.99 and 2 at 4.63 Å). Ti has 4 Ti at 2.88 Å and 6 Bi (2 at 2.88 and 4 at 2.94 Å). Bi1 has 6 Ti at 2.88 Å, 12 Bi at 4.12 Å and 2 Cs at 4.63 Å. Bi2 has 3 Ti at 2.94 Å, 3 Bi at 3.32 Å and 3 Cs at 3.99 Å.", "Formation energy: −0.348 eV per atom, from bcc Cs (space group Im-3m), ω-Ti (space group P6/mmm; vdW-DF-cx puts this form 14 meV per atom lower than hcp Ti) and rhombohedral Bi (space group R-3m).", "Magnetism: no moments. No lower state came from starting with parallel or opposed spins.", "Band gap (vdW-DF-cx): none, so it is a metal. The density of states at the Fermi level, averaged over about 0.1 eV, is 0.62 per eV per atom."]}, "run_times": {"this_calculation": ["The learned potential PET-MAD, first guess at the structure, which DFT may not use (9 atoms): 19 s on 4 vCPUs (AMD EPYC).", "VASP, vdW-DF-cx single point, 5 runs (9 atoms): from 95 s (32 k-points, spin-polarised, light settings) to 5.6 min (144 k-points, spin-polarised, light settings) on 16 vCPUs, summing to 17 min.", "VASP, vdW-DF-cx single point, 3 runs (18 atoms, 72 k-points, spin-polarised, light settings): 7.2 to 8.6 min each on 32 vCPUs, summing to 24 min.", "The learned potential PET-OMat, finite-difference Hessian to precondition DFT's relaxation, 3 runs (9 atoms): 8 to 10 s each on 4 vCPUs (Intel Xeon), summing to 28 s.", "VASP, vdW-DF-cx relaxation, 3 runs (9 atoms): from 6.2 min (245 k-points, 3 steps) to 7.9 min (108 k-points, 4 steps) on 16 vCPUs (AMD EPYC), summing to 22 min.", "VASP, vdW-DF-cx single point with band energies (9 atoms, 245 k-points, bands at 60 k-points): 3.6 min on 16 vCPUs (Intel Xeon).", "Together these used 24 vCPU-hours."]}}